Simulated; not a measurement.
{"formula": "ZnNi2O3(O2)", "space_group": "Pmmn", "property": "magnetic moments under pressure", "method": {"name": "r²SCAN+U+rVV10 (U = 2.4 eV on Ni), from cells of slightly less and more volume with the shape and atoms relaxed, at 0 K", "program": "dft", "known_error": "In our tests of r²SCAN on three strongly magnetic metals, the net moment's fall with pressure was within 12% of the measured one in two of them, but three times too small in YFe₂, and in 29 crystals whose d ln m/d ln V was 1 or more, another meta-GGA found no magnetic order in half, and typically differed by a factor of two in the rest."}, "notes": ["Its molecules, chains or layers are only weakly bound to one another, so the modulus, and any slope per GPa, is rough.", "The remaining notes are on the crystal's structure and ground state.", "r²SCAN+U+rVV10 can choose the wrong magnetic order, or give one to a crystal that really has none."], "caution": "Some of these results are doubtful; see the notes after them.", "values": {"log_moment_slope_with_log_volume": 0.16, "hydrostatic_bulk_modulus_GPa": 34.4}, "structure": {"origin_choice": 2, "cell": {"a": 3.778, "b": 10.46, "c": 5.573}, "sites": [["Zn", "2a", 0.25, 0.25, 0.2717], ["Ni", "4e", 0.25, 0.5974, 0.9827], ["O", "2b", 0.25, 0.75, 0.788], ["O", "4e", 0.25, 0.0793, 0.0831], ["O", "4e", 0.25, 0.6869, 0.2949]], "relaxed_in": "r²SCAN+U+rVV10 (U = 2.4 eV on Ni)", "starting_structure": "a calculated one from the Alexandria database"}, "ground_state": {"method": "r²SCAN+U+rVV10", "program": "dft", "energy_above_hull_meV_per_atom": 325, "magnetic_order": "antiferromagnetic", "kind_of_order_is_decided_in_this_method": false}, "notes_on_the_results": {"notes": ["With 2% less and more volume (steps of 0.02 in ln V), and the shape and atoms relaxed, in the same magnetic order, the pressure changes by +0.76 and −0.61 GPa, which is a bulk modulus of 34.4 GPa. Each 1% of volume changes a by 0.14%, b by 0.16% and c by 0.70%.", "The integral of the spin density's size, which is 0.56 μB per atom, changes by −0.34% when squeezed and by +0.31% when stretched, so d ln m/d ln V is 0.16.", "Its elastic constants didn't settle whether the structure is mechanically stable, and these results are for it with its symmetry kept.", "The remaining notes are on the crystal's structure and ground state.", "The magnetic order is undecided, since the lowest states are too close to rank with confidence.", "The crystal's O₂ or O₃ groups have unpaired electrons, which r²SCAN+U+rVV10 spreads into a band. The superoxides of K, Rb and Cs are really insulators (Kováčik et al., 2012, arXiv:1206.1423), and this crystal may well be one too."]}, "run_times": {"this_property": ["r²SCAN+U+rVV10 relaxation in a fixed cell, 6 runs (32 atoms, 224 k-points, spin-polarised): from 48 s (3 steps) to 2.2 min (5 steps) on 16 vCPUs (AMD EPYC), summing to 8.2 min."]}}